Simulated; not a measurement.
{"formula": "SrCuScSe2S", "space_group": "Cmcm", "property": "point defect", "of": {"defect": "Co on Sc's site"}, "method": {"name": "HSE06 supercell at one k-point, with the atoms held where r²SCAN left them after a search in PBEsol, and corrected for its size", "program": "VASP 6.6.1, with our DFT code for the band gap and the permittivities, and pydefect 0.10.1 for the correction", "known_error": "Twelve levels of V to Ni in five semiconductors, none an oxide or halide, lay 0.2 eV too near the valence band on average and up to 0.75."}, "notes": ["Charges from +2 to −2 were calculated, in a supercell of 60 atoms whose images lie 9.9 Å apart. There, at one mean-value k-point, away from Γ, VASP relaxed 28 defect structures with PBEsol, and then, with r²SCAN, the best at each charge that the defect held. A relaxation stops, often at its first step in the second functional, once it is predicted to gain under 4 meV more in the first or 8 meV in the second, and that gain is counted. One that runs out of steps may have up to 50 meV left. The size correction (after Kumagai and Oba) uses a static permittivity of 14 to 21 by axis.", "Where Co has a partly filled d or f shell, its levels are less sure, since its structures and spins come from semilocal functionals, and a hybrid too can misplace such a shell.", "An electron that might trap itself beside it wasn't sought. Only the nearest neighbours are listed, so longer bonds may be left out.", "The remaining notes are on the crystal's structure and ground state.", "r²SCAN puts Cu's and Ag's filled d levels too high, so such a compound's gap is typically 0.6 to 1.1 eV too narrow, and can close."], "caution": "Some of these results are doubtful; see the notes after them.", "structure": {"cell": {"a": 3.935, "b": 13.292, "c": 9.914}, "sites": [["Sr", "4c", 0, 0.2606, 0.25], ["Cu", "4c", 0, 0.5253, 0.25], ["Sc", "4a", 0, 0, 0], ["Se", "8f", 0, 0.3635, 0.5564], ["S", "4c", 0, 0.9319, 0.25]], "relaxed_in": "r²SCAN", "starting_structure": "a calculated one from the Open Quantum Materials Database"}, "values": {"host_band_gap_eV": 1.62, "stable_charges": [0, -1], "further_charges_may_be_stable": true, "transition_levels": [{"charges": "0/-1", "above_valence_band_eV": null, "below_conduction_band_eV": null}]}, "ground_state": {"method": "r²SCAN", "program": "our DFT code", "energy_above_hull_meV_per_atom": 0, "magnetic_order": "none"}, "notes_on_the_results": {"notes": ["VASP then ran HSE06 on three of the defect's structures and on the perfect cell, with the atoms held. Those are the states that were stable in r²SCAN or might become so, with any other spin that lay lowest in PBEsol but that neither of the two could hold, and the hybrid hasn't tested any other charge. The valence-band top is the perfect cell's highest level, moved by r²SCAN's step from its k-point to the true top, and the gap of 1.6 eV is HSE06's by our DFT code.", "As the Fermi level rises through the gap, the defect's charge goes from 0 to −1. (0/−1) isn't settled: at a charge of 0, a further hole may well be held like the one before it, but this method can't show by how much. It isn't known whether the defect can turn positive.", "Counting from the valence-band top, the study from r²SCAN's energies, in the same gap, has (0/−1) at 0.08 eV.", "At a charge of −1, with three unpaired electrons and 91% of the atoms' spin on one Co, it has 2 S at 2.63 Å, 4 Se at 2.71 Å and 4 Cu at 3.20 Å, where Sc had 2 S at 2.64 Å, 4 Se at 2.73 Å and 4 Cu at 3.18 Å.", "These further numbers aren't settled. By HSE06's own states, at 0, −1 and −2, (0/−1) lies 0.76 eV inside the valence band."]}, "run_times": {"this_property": ["Our DFT code, r²SCAN single point (12 atoms, 48 k-points): 14 s on 4 vCPUs (Intel Xeon).", "Our DFT code, HSE06 single point with band energies (12 atoms, 81 k-points, bands at 1 k-point): 94 s on 16 vCPUs (AMD EPYC).", "Our DFT code, r²SCAN single point with band energies (12 atoms, 96 k-points, bands at 4 k-points): 33 s on 4 vCPUs (Intel Xeon).", "Our DFT code, r²SCAN DFPT Γ-point phonons, permittivity and Born charges with their ground state (12 atoms, 96 k-points, further k-points of its own for the field's response): 53 s on 16 vCPUs (AMD EPYC).", "pydefect, finite-size charge corrections, 31 runs: 1 to 3 s each on 4 vCPUs (AMD EPYC), summing to 80 s.", "Its runs, timed or not, include those on the perfect crystal, and the semilocal search for the defect's structures."]}}